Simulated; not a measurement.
{"formula": "SrZnGaGe2", "space_group": "I-4m2", "property": "plasma frequency and Fermi velocity", "method": {"name": "r²SCAN", "program": "The DFT code and BoltzTraP2 26.3.1", "known_error": "In our tests on 28 metals, its plasma frequencies missed the measured ones by 13% in the median and were mostly too high, most of all in the magnets Fe and FeSn, at 1.7 and 2.6 times the measured."}, "notes": ["BoltzTraP2 interpolated the bands from 180 irreducible k-points. The sums over the Fermi surface are at 300 K, without spin–orbit coupling. The plasma frequency is Drude's, unscreened. All electrons are taken to have one mean free path λ, which isn't calculated. Correlations that make electrons heavier are left out."], "structure": {"cell": {"a": 4.591, "c": 10.081}, "sites": [["Sr", "2a", 0, 0, 0], ["Zn", "2c", 0, 0.5, 0.25], ["Ga", "2d", 0, 0.5, 0.75], ["Ge", "4e", 0, 0, 0.3738]], "relaxed_in": "r²SCAN", "starting_structure": "a calculated one from the Alexandria database"}, "values": {"plasma_frequency_eV": 4.95, "rms_fermi_velocity_1e5_m_per_s": 9.03, "resistivity_times_mean_free_path_1e-16_ohm_m2": 19.6, "lowest_plasma_frequency_eV": 2.81, "highest_plasma_frequency_eV": 5.73, "resistivity_times_mean_free_path_along_best_axis_1e-16_ohm_m2": 15.6, "resistivity_times_mean_free_path_along_worst_axis_1e-16_ohm_m2": 40.8}, "ground_state": {"method": "r²SCAN", "program": "dft", "energy_above_hull_meV_per_atom": 74, "magnetic_order": "none"}, "notes_on_the_results": {"notes": ["The plasma frequency is 5.73 eV in the ab plane and 2.81 along c, with a root mean square of 4.95. On their own k-mesh, these sums have 0.24 states per eV and atom at the Fermi level.", "The resistivity times λ is 15.6 × 10⁻¹⁶ Ω m² in the ab plane and 40.8 along c, with a harmonic mean of 19.6."]}, "run_times": {"this_property": ["r²SCAN single point with band energies, 3 runs (5 atoms, 400 k-points): from 12 s (bands at 84 k-points) to 26 s (bands at 320 k-points) on 4 vCPUs (AMD EPYC), summing to 57 s.", "BoltzTraP2, band interpolation and Boltzmann transport, 2 runs (5 atoms, 4 bands): 10 s (84 irreducible k-points) and 10 s (180 irreducible k-points) on 4 vCPUs (AMD EPYC).", "Together these used 5.1 vCPU-minutes."]}}